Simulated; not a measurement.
{"property": "XPS core-level shifts at a defect", "host": "wurtzite ZnO", "formula": "ZnO", "space_group": "P6_3mc", "defect": "Ag on a site of Zn next to Al on a site of Zn", "symbol": "Ag_Zn–Al_Zn(0)", "charge": 0, "series": ["Core-level shifts of Ag in wurtzite ZnO", "Core-level shifts of Al in wurtzite ZnO", "Core-level shifts of the host's atoms around a guest on a site of Zn next to Al on a site of Zn in wurtzite ZnO"], "method": "Every value is calculated by DFT, and not measured, in the plane-wave PAW program VASP 6.6.1. The cell has 140 sites, on a lattice from r²SCAN in our DFT code, with one mean-value k-point, a cutoff of 410 eV, a finer grid for the density than usual and the PAW files Ag, Al_GW, O and Zn. The start is the lowest state of this charge in an earlier search of many sites, shapes and spins, in r²SCAN and HSE06. Its relaxation is in the meta-GGA r²SCAN, as a closed shell. That state's bonds, charges and core levels are used to choose at most three atoms, within 5.5 Å of the defect. On that structure, r²SCAN, the screened hybrid HSE06 and the GGA PBEsol give each one's binding energy as the difference of two total energies (ΔSCF), without and with a whole core hole. Its electron leaves the cell, the valence electrons relax, and the atoms and the other core electrons are held. The hole has no spin, and there is no spin–orbit coupling. Such an energy holds a constant of the PAW file, so only its shift is given, from a reference in the same supercell. Our own code aligns each cell with the perfect one by its far atoms' core levels, and takes out the potential of a charged defect's images, as Kumagai and Oba's point charges (Phys. Rev. B 89, 195205) in the crystal's calculated static permittivity. Bader charges are from critic2, with the smooth valence density summed in the whole density's basins, so they can differ from all-electron ones. The warm-ups start from neutral atoms' density, which in a charged cell draws a harmless warning from VASP's mixer (BRMIX).", "definitions": "A positive shift is to a higher binding energy. It's that between two peaks of one sample, with one Fermi level, in the limit of few defects. A defect that moves the Fermi level also moves all the peaks together, which isn't counted. A charged defect's own potential is counted, with no screening by free carriers or by a nearby defect of the other sign. The initial-state part is from the Kohn–Sham core level in the ground state, and the screening part is the rest, which is negative where the electrons screen the hole better than at the reference. The final state is the one that an SCF with a closed shell reached, and there are no satellites, widths or intensities. Few atoms lie beside a dilute defect, so a shift doesn't show that its peak could be seen. A small v is a vacancy.", "lab_check": "This method missed its lab check, whose mark was a mean miss of 25%. On 36 shifts of a host's atom with one or two known bonds changed, r²SCAN's mean miss was 0.63 eV, or 56% of the measured shifts' mean size (59% in HSE06 and 52% in PBEsol). Of the 34 that were measured at 0.3 eV or more, it gave 33 the right sign and 1 almost no shift, but it gave the smaller shift of Si–H in silicon the wrong sign. All are lines of O, C, Si, Ge or As, so no metal's line was checked, and none was measured at a lone defect in a bulk crystal. They are of the same bond at a surface, at an interface or in a film, where its strain, screening and charge differ. Our shift was too large in 13 of the 14 where our defect was charged (mostly O–H), and too small in 15 of the 22 where it was neutral. On 6 shifts between two forms of a guest, mostly in heavily doped or implanted samples, r²SCAN's mean miss was 2.55 eV (89%), with every sign right. Most of that miss is from two shifts in SiO₂ between forms of opposite charge, which it made about 2.5 times too large.", "known_error": "In our tests in r²SCAN, a cell about twice as large moved 35 shifts at 16 charged defects by a mean 0.02 eV (1.5% of their mean size) and at most 0.08, and 12 shifts at 6 neutral ones by a mean 0.04 eV (6%) and at most 0.15, at a deep defect in silicon. A cutoff of 600 eV with harder PAW files for the light elements moved 20 shifts by a mean 0.01 eV (0.7%). Like atoms' core levels in the perfect cells differ by up to 0.04 eV, and mostly by under 0.01, so a shift of under 0.1 eV means little. Searching 61 defects again, with three times the random moves, found a lower state at 7 of their 183 stable charges (4%).", "notes": ["In our tests on a few gas molecules, the frozen core of this PAW file for Al put two Al 2p shifts a mean 0.15 eV (12%) off all-electron ΔSCF's in PySCF."], "lines": [{"line": "Ag 3d", "atom": "Ag1", "which": "the defect's own Ag", "neighbours_in_r²SCAN": "4 O at 2.24 to 2.37 Å", "Bader_charge_in_r²SCAN_e": 0.55, "against": "the line of Ag_Zn(-1) in the same crystal", "shift_eV": {"r²SCAN": 0.53, "HSE06": 0.54, "PBEsol": 0.51}, "agreement_between_methods": "The three methods agree on the sign. They span 0.03 eV, or 6% of their mean size.", "parts_in_r²SCAN_eV": {"initial_state": 0.52, "screening": 0.01}, "alignment_and_images_included_in_r²SCAN_eV": 0.4, "reference_sites_in_r²SCAN": [{"neighbours": "4 O at 2.28 to 2.30 Å", "Bader_charge_e": 0.54}]}, {"line": "Al 2p", "atom": "Al2", "which": "the defect's own Al", "neighbours_in_r²SCAN": "4 O at 1.74 to 1.80 Å", "Bader_charge_in_r²SCAN_e": 2.47, "against": "the line of Al_Zn(+1) in the same crystal", "shift_eV": {"r²SCAN": -0.57, "HSE06": -0.58, "PBEsol": -0.55}, "agreement_between_methods": "The three methods agree on the sign. They span 0.03 eV, or 5% of their mean size.", "parts_in_r²SCAN_eV": {"initial_state": -0.56, "screening": -0.01}, "alignment_and_images_included_in_r²SCAN_eV": -0.29, "reference_sites_in_r²SCAN": [{"neighbours": "4 O at 1.79 Å", "Bader_charge_e": 2.48}]}, {"line": "O 1s", "atom": "O3", "which": "the O whose bonds the defect changes most, or one of several such, which is on or near a site of its own, 1.7 Å from the nearest part of the defect", "neighbours_in_r²SCAN": "1 Al at 1.74 Å, 2 Zn at 1.97 to 1.98 Å and 1 Ag at 2.37 Å", "Bader_charge_in_r²SCAN_e": -1.43, "against": "the line of O in the perfect crystal", "shift_eV": {"r²SCAN": 0.03, "HSE06": 0.07, "PBEsol": -0.01}, "agreement_between_methods": "The three methods agree that it's within 0.1 eV of zero. They span 0.08 eV.", "parts_in_r²SCAN_eV": {"initial_state": -0.2, "screening": 0.23}, "alignment_and_images_included_in_r²SCAN_eV": 0.11, "reference_sites_in_r²SCAN": [{"neighbours": "4 Zn at 1.97 to 1.98 Å", "Bader_charge_e": -1.27}]}], "structure_in_r²SCAN": {"shape": "One Ag lies on a 4-fold site of Zn, with 4 O at 2.24 to 2.37 Å. One Al lies on a 4-fold site of Zn, with 4 O at 1.74 to 1.80 Å. Those two atoms are 3.36 Å apart.", "largest_force_eV_per_Å": 0.03, "triplet_above_the_closed_shell_at_this_structure_and_k_point_eV": 1.83, "nearest_and_most_shifted_atoms": {"columns": "atom, x, y and z (Å from the defect's middle), Bader charge (e), and initial-state shift (eV; Ag 3d, Al 2p, O 1s and Zn 2p) from its own site in the perfect crystal, or for one of the defect's own atoms from its reference", "rows": ["Ag1 -1.677 -0.022 0.040 +0.55 +0.52", "Al2 1.678 0.022 -0.040 +2.47 -0.56", "O3 0.377 -0.940 -0.694 -1.43 -0.20", "O4 1.650 1.723 -0.602 -1.44 +0.42", "O5 3.175 -0.796 -0.591 -1.43 +0.37", "O6 1.648 0.030 1.755 -1.44 +0.43", "O7 -3.483 -1.059 -0.783 -1.23 -0.57", "O8 -1.588 0.045 2.313 -1.24 -0.49", "O9 -1.595 2.130 -0.744 -1.24 -0.58", "Zn10 -3.242 -0.915 2.613 +1.27 -0.14", "Zn11 3.240 -0.884 -2.635 +1.27 +0.24", "Zn12 3.267 -0.895 2.556 +1.27 +0.27", "Zn13 3.233 -2.759 -0.041 +1.28 +0.26", "Zn14 -4.867 0.036 -0.023 +1.27 -0.21", "Zn15 -3.243 -2.802 -0.022 +1.27 -0.18", "Zn16 0.042 -0.918 2.592 +1.27 +0.09", "Zn17 3.265 2.827 -0.038 +1.27 +0.27"]}, "references": {"Ag_Zn(-1)": "One Ag lies on a 4-fold site of Zn, with 4 O at 2.28 to 2.30 Å.", "Al_Zn(+1)": "One Al lies on a 4-fold site of Zn, with 4 O at 1.79 Å."}, "primitive_cell_Å": ["3.2354 0.0000 0.0000", "-1.6177 2.8020 0.0000", "0.0000 0.0000 5.2115"], "supercell_matrix": [[2, 4, -1], [1, -3, -1], [-4, -3, -1]], "nearest_image_Å": 12.4}, "run_times": ["r²SCAN relaxation in VASP, with core levels and a triplet's single point, 3 runs (140 atoms): 757 to 954 s each on 16 vCPUs (AMD EPYC).", "r²SCAN relaxation of the perfect cell in VASP, with core levels (140 atoms): 606 s on 16 vCPUs (AMD EPYC).", "r²SCAN single point in VASP, and its Bader charges in critic2, 4 runs (140 atoms): 339 to 525 s each on 16 vCPUs (AMD EPYC).", "r²SCAN single points without a core hole and with each, in VASP, from a semilocal warm-up, 4 runs (140 atoms): 548 to 3,631 s each on 16 vCPUs (AMD EPYC, Intel Xeon).", "HSE06 single point without a core hole, in VASP, from a semilocal warm-up, 4 runs (140 atoms): 999 to 1,254 s each on 16 vCPUs (AMD EPYC, Intel Xeon).", "HSE06 single point with a core hole, in VASP, from a semilocal warm-up, 6 runs (140 atoms): 931 to 1,996 s each on 16 vCPUs (AMD EPYC, Intel Xeon).", "PBEsol single points without a core hole and with each, in VASP, from a semilocal warm-up, 4 runs (140 atoms): 374 to 636 s each on 16 vCPUs (AMD EPYC, Intel Xeon).", "PBEsol single point without a core hole, in VASP, from a semilocal warm-up (140 atoms): 241 s on 16 vCPUs (AMD EPYC)."]}